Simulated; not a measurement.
{"formula": "CuZnRhO4", "space_group": "Imma", "property": "phonon spectrum", "method": {"name": "harmonic phonons by finite displacements in r²SCAN", "program": "The DFT code for the forces and phonopy 4.13 for the interpolation, with our own scripts for the force constants and sums", "known_error": "In our tests on crystals that r²SCAN makes magnetic metals, the highest optical frequency at Γ, without any longitudinal shift, was typically 4% from the measured one and at worst 19% (12 crystals), but it gave a stable ferromagnet (hcp Co) a large imaginary mode in two programs."}, "notes": ["The force constants are from frozen waves at 5 distinct wavevectors, on a superlattice that is at least 11 Å across.", "The electrons are smeared by 0.15 eV, which weakens any anomaly that comes from the Fermi surface.", "The sums over the modes are given whether or not the crystal survives to each temperature, and leave out anharmonicity, thermal expansion, the electrons' part and the spins' part.", "The k-points can move a metal's low modes far: in our tests a denser mesh raised one by half in one metal, and made a large imaginary one real in another.", "The spectrum is that of this magnetic state, and weak moments that the real metal lacks could hide an instability.", "An instability that the Fermi surface causes between the calculated wavevectors could be missed, as could a weak one to a uniform strain.", "The Debye temperature is that of a Debye spectrum with the same mean frequency, and can lie far from the usual one, which rests on the sound waves.", "The dispersion's lines are in the reciprocal axes of the conventional cell, and run from Γ up to the wave that doubles the primitive cell. A point with * is interpolated, which is least sure for the lowest branches, and can make a real mode imaginary.", "Wavevectors q are in the reciprocal axes of the conventional cell.", "The remaining notes are on the crystal's structure and ground state.", "r²SCAN binds monovalent Cu in oxides too weakly against divalent Cu and the metal, by about 0.1 eV for each Cu atom in our test against measurement. So it makes Cu₂O unstable against CuO and Cu, though the real one is stable.", "Without a U, r²SCAN can turn an insulating oxide or halide with moments into a metal.", "r²SCAN can give a metal moments that are too large, or that the real one lacks, and can choose the wrong order."], "caution": "Some of these results are doubtful; see the notes after them.", "structure": {"cell": {"a": 5.875, "b": 6.013, "c": 8.392}, "sites": [["Cu", "4c", 0.25, 0.25, 0.25], ["Zn", "4e", 0, 0.25, 0.6315], ["Rh", "4a", 0, 0, 0], ["O", "8h", 0, 0.0227, 0.2402], ["O", "8i", 0.2299, 0.25, 1.0096]], "relaxed_in": "r²SCAN", "starting_structure": "a calculated one from the Alexandria database"}, "values": {"has_imaginary_modes": false, "highest_frequency_cm-1": 645, "optical_frequencies_at_gamma_cm-1": [151, 156, 161, 166, 166, 169, 172, 175, 177, 246, 257, 257, 273, 281, 291, 301, 302, 357, 368, 405, 424, 455, 459, 467, 469, 475, 477, 497, 503, 504, 525, 536, 539, 564, 568, 571, 576, 620, 637], "frequencies_at_zone_boundary_cm-1": {"q = (1/2, 0, 1/2)": [77, 82, 118, 122, 153, 166, 171, 173, 177, 196, 212, 219, 229, 234, 241, 278, 287, 288, 342, 349, 385, 388, 394, 420, 436, 442, 455, 476, 478, 481, 502, 504, 523, 525, 539, 548, 558, 558, 561, 573, 603, 645], "q = (0, 1/2, 1/2)": [92, 95, 110, 117, 158, 158, 164, 169, 180, 210, 211, 216, 219, 230, 237, 271, 273, 303, 325, 345, 346, 391, 404, 438, 445, 447, 456, 470, 472, 482, 486, 491, 524, 532, 549, 555, 558, 562, 578, 582, 610, 632], "q = (0, 0, 1)": [114, 114, 124, 127, 155, 160, 164, 167, 195, 206, 214, 223, 226, 226, 227, 255, 293, 323, 345, 383, 393, 393, 410, 417, 428, 431, 452, 463, 470, 489, 501, 515, 518, 525, 530, 539, 561, 572, 573, 576, 604, 610], "q = (1/2, 1/2, 0)": [114, 114, 127, 127, 158, 158, 164, 164, 206, 206, 215, 215, 227, 227, 239, 239, 291, 291, 331, 331, 387, 387, 426, 426, 446, 446, 453, 453, 480, 480, 497, 497, 526, 526, 538, 538, 564, 564, 583, 583, 608, 608]}, "dispersion_cm-1": {"(ζ, 0, 0)": {"ζ = 0": [0, 0, 0, 151, 156, 161, 166, 166, 169, 172, 175, 177, 246, 257, 257, 273, 281, 291, 301, 302, 357, 368, 405, 424, 455, 459, 467, 469, 475, 477, 497, 503, 504, 525, 536, 539, 564, 568, 571, 576, 620, 637], "ζ = 1/2*": [72, 88, 126, 133, 147, 156, 167, 179, 180, 182, 202, 211, 215, 263, 264, 267, 269, 308, 340, 345, 356, 386, 423, 425, 434, 437, 452, 471, 474, 483, 497, 505, 524, 526, 536, 545, 551, 555, 566, 582, 604, 640], "ζ = 1": [114, 114, 124, 127, 155, 160, 164, 167, 195, 206, 214, 223, 226, 226, 227, 255, 293, 323, 345, 383, 393, 393, 410, 417, 428, 431, 452, 463, 470, 489, 501, 515, 518, 525, 530, 539, 561, 572, 573, 576, 604, 610]}, "(0, ζ, 0)": {"ζ = 0": [0, 0, 0, 151, 156, 161, 166, 166, 169, 172, 175, 177, 246, 257, 257, 273, 281, 291, 301, 302, 357, 368, 405, 424, 455, 459, 467, 469, 475, 477, 497, 503, 504, 525, 536, 539, 564, 568, 571, 576, 620, 637], "ζ = 1/2*": [84, 92, 128, 128, 155, 159, 163, 171, 174, 181, 187, 222, 232, 239, 258, 264, 266, 316, 320, 328, 345, 400, 407, 434, 442, 447, 459, 463, 481, 484, 485, 485, 521, 528, 546, 554, 559, 562, 579, 581, 608, 631], "ζ = 1": [114, 114, 124, 127, 155, 160, 164, 167, 195, 206, 214, 223, 226, 226, 227, 255, 293, 323, 345, 383, 393, 393, 410, 417, 428, 431, 452, 463, 470, 489, 501, 515, 518, 525, 530, 539, 561, 572, 573, 576, 604, 610]}, "(0, 0, ζ)": {"ζ = 0": [0, 0, 0, 151, 156, 161, 166, 166, 169, 172, 175, 177, 246, 257, 257, 273, 281, 291, 301, 302, 357, 368, 405, 424, 455, 459, 467, 469, 475, 477, 497, 503, 504, 525, 536, 539, 564, 568, 571, 576, 620, 637], "ζ = 1/2*": [68, 72, 117, 139, 144, 152, 170, 175, 175, 188, 188, 188, 241, 247, 260, 273, 300, 310, 319, 335, 345, 391, 401, 443, 444, 449, 454, 466, 472, 482, 500, 507, 508, 529, 532, 551, 559, 571, 573, 575, 608, 631], "ζ = 1": [114, 114, 124, 127, 155, 160, 164, 167, 195, 206, 214, 223, 226, 226, 227, 255, 293, 323, 345, 383, 393, 393, 410, 417, 428, 431, 452, 463, 470, 489, 501, 515, 518, 525, 530, 539, 561, 572, 573, 576, 604, 610]}}, "density_of_states": {"bin_width_cm-1": 40, "percent_of_modes": [0, 1, 4, 8, 11, 7, 7, 5, 5, 4, 6, 11, 7, 11, 7, 4, 0]}, "mean_frequency_cm-1": 359, "mean_frequency_by_element_cm-1": {"Cu": 241, "Zn": 179, "Rh": 265, "O": 458}, "debye_temperature_of_the_mean_frequency_K": 690, "widest_gap_cm-1": 8, "branch_groups": [{"branches": 40, "range_cm-1": [0, 590], "kinetic_energy_percent": {"O": 55, "Cu": 15, "Zn": 15, "Rh": 15}}, {"branches": 2, "range_cm-1": [598, 645], "kinetic_energy_percent": {"O": 96}}], "zero_point_energy_meV_per_atom": 66.8, "vibrational_free_energy_meV_per_atom": {"50 K": 67, "100 K": 66, "200 K": 58, "298 K": 43, "600 K": -38, "1000 K": -202}, "vibrational_entropy_J_per_K_mol_atoms": {"50 K": 0.8, "100 K": 3.7, "200 K": 11.1, "298 K": 17.9, "600 K": 32.9, "1000 K": 45.1}, "isochoric_heat_capacity_J_per_K_mol_atoms": {"50 K": 2.1, "100 K": 6.9, "200 K": 14.8, "298 K": 19.1, "600 K": 23.2, "1000 K": 24.3}, "isochoric_specific_heat_at_298_K_J_per_g_K": 0.452, "mean_on_site_force_constant_N_per_m": {"Cu": 251, "Zn": 147, "Rh": 543, "O": 211}, "rms_displacement_along_one_axis_at_298_K_Å": {"Cu": 0.064, "Zn": 0.075, "Rh": 0.055, "O": 0.073}, "rms_displacement_along_one_axis_at_0_K_Å": {"Cu": 0.036, "Zn": 0.041, "Rh": 0.029, "O": 0.052}, "rms_displacement_by_axis_at_298_K_Å": {"Cu": {"a": 0.062, "b": 0.066, "c": 0.065}, "Zn": {"a": 0.075, "b": 0.075, "c": 0.076}, "Rh": {"a": 0.056, "b": 0.053, "c": 0.058}, "O": {"a": 0.073, "b": 0.071, "c": 0.075}}}, "ground_state": {"method": "r²SCAN", "program": "dft", "energy_above_hull_meV_per_atom": 30, "magnetic_order": "ferromagnetic", "kind_of_order_is_decided_in_this_method": false}, "notes_on_the_results": {"notes": ["The zone's boundary is listed only where a wave doubles the cell. The softest mode there has 45% of its kinetic energy on Rh, 21% on Zn, 21% on O and 13% on Cu.", "It's calculated as a metal, without LO–TO splitting, so if the real crystal has a gap, the top of each band of modes may be too low.", "The forces are those of its calculated ferromagnetic order at 0 K.", "The remaining notes are on the crystal's structure and ground state.", "The magnetic order is undecided, since the lowest states are too close to rank with confidence."]}, "run_times": {"this_property": ["r²SCAN single point, 65 runs (spin-polarised): from 16 s (14 atoms, 360 k-points) to 2.9 min (28 atoms, 180 k-points) on 16 vCPUs, summing to 79 min.", "phonopy, phonon spectrum and thermal properties from given force constants (14 atoms): 2 s on 4 vCPUs (AMD EPYC).", "phonopy, phonon density of states from given force constants (14 atoms): 2 s on 4 vCPUs (AMD EPYC).", "phonopy, phonon dispersion from given force constants (14 atoms): 2 s on 4 vCPUs (AMD EPYC).", "Together these used 21 vCPU-hours."]}}